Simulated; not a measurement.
{"formula": "InAl3As4", "space_group": "P-43m", "property": "a dopant's or impurity's charge states, levels and formation energy", "of": {"defect": "P on Al's site"}, "series": ["Guests on Al's site in InAl3As4 (P-43m)", "P on Al's site in different crystals"], "results": {"r²SCAN": {"method": {"name": "r²SCAN supercell at one k-point, searched from several starting structures in PBEsol, corrected for its size, and set against HSE06's band edges, with the energies of the states that are stable or nearly so from a larger supercell of 96 atoms", "program": "VASP 6.6.1 for the supercells and the alignment of the band edges, and our DFT code for the host's permittivities, gap in HSE06 and competing phases, with our own scripts for the search, the relaxations and the size correction", "known_error": "As it's run here, against 16 measured levels of s and p elements on a site (12 in Si or Ge), this method was 0.09 eV off on average, or 7% of the gap (34% at worst), where guessing mid-gap is 31% off. That passed our mark. It gave no value for 2 more. The tests of the method as it's run here weren't blind: the calculation, and our rules for which values count, were refined after results on those cases had been seen, though nothing was fitted to them. Formation energies were checked only for 8 interstitial 3d metals in Si, and were 0.43 eV (16%) from measured ones on average, and mostly too low.", "formation_energies": "They are VASP's, all lowered by 0.01 eV, which is our DFT code's difference from it on single points at a charge of +1, each with its own elements. That is because VASP's PAW files here are lighter."}, "values": {"host_band_gap_in_HSE06_eV": 2.15, "stable_charges": [2, 1, 0, -1, -2], "transition_levels": [{"charges": "+2/+1", "above_valence_band_eV": 0.73, "below_conduction_band_eV": 1.42}, {"charges": "+1/0", "above_valence_band_eV": 1.11, "below_conduction_band_eV": 1.04}, {"charges": "0/-1", "above_valence_band_eV": 1.73, "below_conduction_band_eV": 0.42}, {"charges": "-1/-2", "above_valence_band_eV": 2.14, "below_conduction_band_eV": 0.01}], "formation_energy_with_fermi_level_at_valence_band_top_eV": {"+2": 0.36, "+1": 1.09, "0": 2.21, "-1": 3.94, "-2": 6.08}, "formation_energy_with_fermi_level_in_mid_gap_eV": 2.17, "growth_for_these_energies": {"favours_the_defect": "most", "chemical_potentials_from_elements_at_0_K_eV": {"P": -0.24, "Al": -1.25}, "in_equilibrium_with": ["the phases into which the crystal would decompose, in its place", "elemental As", "solid AlAs from the Materials Project", "solid AlP from the Materials Project"]}, "unpaired_electrons": {"+2": 0, "+1": 1, "0": 0, "-1": 1, "-2": 0}}, "bader_charges": {"method": "Bader's partition of r²SCAN's density in our DFT code, on VASP's structures and spins, in units of e. They are usually much smaller than formal charges.", "by_the_cell's_charge": {"+2": {"guest": -0.09, "atom_that_it_replaces": 2.09, "nearest_neighbours": [{"element": "As", "count": 4, "mean_charge": -0.97, "in_the_perfect_crystal": -1.78}]}, "+1": {"guest": 0.01, "atom_that_it_replaces": 2.09, "nearest_neighbours": [{"element": "As", "count": 4, "mean_charge": -1.13, "in_the_perfect_crystal": -1.78}]}, "0": {"guest": 0.09, "atom_that_it_replaces": 2.09, "nearest_neighbours": [{"element": "As", "count": 4, "mean_charge": -1.27, "in_the_perfect_crystal": -1.78}]}, "−1": {"guest": -0.21, "atom_that_it_replaces": 2.09, "nearest_neighbours": [{"element": "As", "count": 3, "mean_charge": -1.25, "in_the_perfect_crystal": -1.78}]}, "−2": {"guest": -0.33, "atom_that_it_replaces": 2.09, "nearest_neighbours": [{"element": "As", "count": 3, "mean_charge": -1.34, "in_the_perfect_crystal": -1.78}]}}}, "second_code": {"method": "Our DFT code repeated the stable states in r²SCAN as single points on VASP's structures and spins, with its own PAW files and its own energies of the elements. It then searched each for a lower electronic state, with the spin free and the atoms held. The structures, the band edges, any change in a larger supercell and any hydrogen-like estimate are taken from the first calculation, so those aren't checked.", "levels_above_valence_band": {"(+2/+1)": {"VASP_eV": 0.73, "dft_eV": 0.75, "difference_as_percent_of_the_gap": 0.7}, "(+1/0)": {"VASP_eV": 1.11, "dft_eV": 1.13, "difference_as_percent_of_the_gap": 0.5}, "(0/−1)": {"VASP_eV": 1.73, "dft_eV": 1.72, "difference_as_percent_of_the_gap": -0.2}, "(−1/−2)": {"VASP_eV": 2.14, "dft_eV": 2.13, "difference_as_percent_of_the_gap": -0.4}}, "formation_energy_from_the_elements_in_mid_gap": {"VASP_eV": 3.18, "dft_eV": 3.17, "difference_as_percent": -0.2}, "search_by_charge": {"+2": "It found no state more than 0.05 eV lower.", "+1": "It found no state more than 0.05 eV lower.", "0": "It found no state more than 0.05 eV lower.", "−1": "It found no state more than 0.05 eV lower.", "−2": "It found no state more than 0.05 eV lower."}}, "g0w0": {"method": "Our DFT code ran G₀W₀ from r²SCAN, without spin–orbit coupling, on the host's own cell, with a k-mesh of 3×3×3, and on the defect's closed shells, with the supercell's 48 sites and one k-point. A closed shell's quasiparticle gives the level with the atoms held, and our own code corrects that for the cell's size, taking its charge as a point. VASP's energy of the relaxation that follows is added where an electron leaves, and subtracted where one arrives. A level that takes several electrons at once is the mean of its steps. These levels weren't converged in the cell's size or checked against measurements, and a d or f level can depend strongly on the functional from which G₀W₀ starts.", "host's_gap_eV": 2.34, "levels": {"(+2/+1)": {"r²SCAN's_level_as_percent_of_HSE06's_gap": 34, "G₀W₀'s_level_above_its_valence_band_eV": 0.88, "as_percent_of_its_gap": 38, "steps": [{"from_charge": 2, "to_charge": 1, "G₀W₀'s_level_with_the_atoms_held_eV": 1.15, "r²SCAN's_relaxation_energy_eV": 0.23, "change_in_a_larger_supercell_eV": -0.04}]}, "(+1/0)": {"r²SCAN's_level_as_percent_of_HSE06's_gap": 52, "G₀W₀'s_level_above_its_valence_band_eV": 1.2, "as_percent_of_its_gap": 51, "steps": [{"from_charge": 0, "to_charge": 1, "G₀W₀'s_level_with_the_atoms_held_eV": 1.07, "r²SCAN's_relaxation_energy_eV": 0.15, "change_in_a_larger_supercell_eV": -0.02}]}, "(0/−1)": {"r²SCAN's_level_as_percent_of_HSE06's_gap": 80, "G₀W₀'s_level_above_its_valence_band_eV": 1.9, "as_percent_of_its_gap": 81, "steps": [{"from_charge": 0, "to_charge": -1, "G₀W₀'s_level_with_the_atoms_held_eV": 2.43, "r²SCAN's_relaxation_energy_eV": 0.48, "change_in_a_larger_supercell_eV": -0.05}]}, "(−1/−2)": {"r²SCAN's_level_as_percent_of_HSE06's_gap": 100, "G₀W₀'s_level_above_its_valence_band_eV": 2.27, "as_percent_of_its_gap": 97, "steps": [{"from_charge": -2, "to_charge": -1, "G₀W₀'s_level_with_the_atoms_held_eV": 1.96, "r²SCAN's_relaxation_energy_eV": 0.3, "change_in_a_larger_supercell_eV": 0.01}]}}}}, "HSE06": {"method": {"name": "HSE06 supercell at one k-point, with the atoms relaxed from where r²SCAN left them after a search in PBEsol, and corrected for its size, with r²SCAN's changes of energy in a larger supercell of 96 atoms", "program": "Our DFT code, after the semilocal runs in VASP 6.6.1, with our own scripts for the search, the relaxations and the size correction", "known_error": "As it's run here, against 18 measured levels of s and p elements on a site (13 in Si or Ge), this method was 0.08 eV off on average, or 9% of the gap (36% at worst), and mostly too high, where guessing mid-gap is 32% off. That passed our mark. The tests of the method as it's run here weren't blind: the calculation, and our rules for which values count, were refined after results on those cases had been seen, though nothing was fitted to them."}, "values": {"host_band_gap_eV": 2.15, "stable_charges": [2, 1, 0, -1, -2], "transition_levels": [{"charges": "+2/+1", "above_valence_band_eV": 0.83, "below_conduction_band_eV": 1.32}, {"charges": "+1/0", "above_valence_band_eV": 1.16, "below_conduction_band_eV": 0.99}, {"charges": "0/-1", "above_valence_band_eV": 1.69, "below_conduction_band_eV": 0.46}, {"charges": "-1/-2", "above_valence_band_eV": 2.1, "below_conduction_band_eV": 0.05}], "capture_of_a_carrier": {"charge_before": 0, "captures": "hole", "zero_phonon_line_eV": 1.16, "relaxation_energy_eV": 0.18, "mean_phonon_energy_meV": 30, "huang_rhys_factor": 5.9, "classical_barrier_to_nonradiative_capture_eV": 1.37, "emission_peak_if_radiative_eV": 0.98, "emission_width_at_300_K_eV": 0.24}}}, "DD-RSH-CAM": {"method": {"name": "DD-RSH-CAM supercell at one k-point, with the atoms relaxed from where r²SCAN left them after a search in PBEsol, and corrected for its size, with r²SCAN's changes of energy in a larger supercell of 96 atoms", "program": "Our DFT code, after the semilocal runs in VASP 6.6.1, with our own scripts for the search, the relaxations and the size correction", "known_error": "As it's run here, against 16 measured levels of s and p elements on a site (13 in Si or Ge), this method was 0.10 eV off on average, or 10% of the gap (42% at worst), and mostly too high, where guessing mid-gap is 31% off. That passed our mark. It gave no value for 2 more. The tests of the method as it's run here weren't blind: the calculation, and our rules for which values count, were refined after results on those cases had been seen, though nothing was fitted to them."}, "values": {"host_band_gap_eV": 2.26, "stable_charges": [2, 1, 0, -1, -2], "transition_levels": [{"charges": "+2/+1", "above_valence_band_eV": 0.87, "below_conduction_band_eV": 1.39}, {"charges": "+1/0", "above_valence_band_eV": 1.2, "below_conduction_band_eV": 1.06}, {"charges": "0/-1", "above_valence_band_eV": 1.79, "below_conduction_band_eV": 0.47}, {"charges": "-1/-2", "above_valence_band_eV": 2.15, "below_conduction_band_eV": 0.11}], "capture_of_a_carrier": {"charge_before": 0, "captures": "hole", "zero_phonon_line_eV": 1.2, "relaxation_energy_eV": 0.18, "mean_phonon_energy_meV": 29, "huang_rhys_factor": 6.3, "classical_barrier_to_nonradiative_capture_eV": 1.4, "emission_peak_if_radiative_eV": 1.02, "emission_width_at_300_K_eV": 0.24}}}}, "formation_energy_from_the_elements_in_mid_gap": {"about": "The guest comes from its element at 0 K, and any atom that it replaces returns to its own, so no compound limits their chemical potentials. The Fermi level is in the middle of HSE06's gap, and each method has its own lowest charge there. The elements have r²SCAN's structures and magnetic orders in each method, but for weak moments and moves worth under 0.05 eV, and any change that r²SCAN found in a larger supercell is added in each. Unless it's noted otherwise, the r²SCAN and rev-vdW-DF2 values are VASP's, shifted by our DFT code's difference from it on single points in r²SCAN. The HSE06 value comes from the same code and supercells as its levels, with no dispersion forces. The rev-vdW-DF2 value comes from single points in VASP on r²SCAN's structures and spins, at each charge within 0.5 eV of the lowest in r²SCAN. HSE06's and rev-vdW-DF2's formation energies haven't been checked against measurements. The charge in mid-gap is +1 in r²SCAN, +1 in HSE06, 0 in rev-vdW-DF2.", "r²SCAN": {"program": "VASP, shifted towards our DFT code", "charge": 1, "energy_eV": 3.17}, "HSE06": {"program": "our DFT code", "charge": 1, "energy_eV": 3.22, "by_charge_with_fermi_level_at_valence_band_top_eV": {"+2": 1.32, "+1": 2.14, "0": 3.3, "−1": 4.99, "−2": 7.1}}, "rev-vdW-DF2": {"program": "VASP, shifted towards our DFT code", "charge": 0, "energy_eV": 2.79}, "agreement": {"on_the_sign": "they agree", "spread_eV": 0.43, "spread_as_percent_of_the_mean_size": 14}}, "explaining_quantities": {"about": "These are for the first supercell, and the charges that came out stable, except those whose energy is only an estimate. Each functional relaxes from the last one's structure, and stops once it's predicted to gain under 8 meV more (16 in r²SCAN, after its first step), so distances may be a few hundredths of an Å off its own minimum, or still the last one's. One k-point can split bonds that should be equal, by as much as 6% for a soft centre in a narrow gap, and so a splitting of that size doesn't show a real distortion. A guest's move off its site may be false too. Orbitals are Kohn–Sham ones at the supercell's one k-point, which misses the band edges, and count from that functional's own valence-band top with no correction for the cell's charge, so they aren't transition levels. The nearest atoms needn't all be bonded.", "host_band_edges_on_r²SCAN's_structure_with_the_mean_potentials_aligned": {"r²SCAN": {"valence_band_top_eV": 0.0, "conduction_band_bottom_eV": 1.87}, "HSE06": {"valence_band_top_eV": -0.21, "conduction_band_bottom_eV": 1.94}}, "host_static_permittivity_in_r²SCAN_principal_values": [11.2, 11.2, 11.2], "r²SCAN": {"moments_and_shares": "within VASP's atomic spheres", "nearest_atoms_of_the_replaced_atom_Å": {"As": [2.47, 2.47, 2.47, 2.47]}, "by_charge": {"+2": {"no_atom_moved_in_this_functional": true, "nearest_atoms_Å": {"As": [2.38, 2.38, 2.39, 2.39]}, "guest_off_its_site_Å": 0.01, "largest_move_of_a_host_atom_Å": 0.09, "the_cell's_moment_μB": 0, "highest_filled_orbital": {"eV": -0.54, "percent_on_the_guest": 0}, "lowest_empty_orbital": {"eV": 1.07, "percent_on_the_guest": 23}}, "+1": {"no_atom_moved_in_this_functional": true, "nearest_atoms_Å": {"As": [2.45, 2.46, 2.46, 2.47]}, "guest_off_its_site_Å": 0.01, "largest_move_of_a_host_atom_Å": 0.05, "the_cell's_moment_μB": 1, "moment_on_the_guest_μB": 0.1, "highest_filled_orbital": {"eV": 0.82, "percent_on_the_guest": 21}, "lowest_empty_orbital": {"eV": 1.19, "percent_on_the_guest": 21}}, "0": {"no_atom_moved_in_this_functional": true, "nearest_atoms_Å": {"As": [2.51, 2.52, 2.52, 2.55]}, "guest_off_its_site_Å": 0.02, "largest_move_of_a_host_atom_Å": 0.09, "the_cell's_moment_μB": 0, "highest_filled_orbital": {"eV": 0.97, "percent_on_the_guest": 20}, "lowest_empty_orbital": {"eV": 1.91, "percent_on_the_guest": 26}}, "-1": {"nearest_atoms_Å": {"As": [2.36, 2.37, 2.61], "Al": [3.12]}, "guest_off_its_site_Å": 1.2, "largest_move_of_a_host_atom_Å": 0.2, "the_cell's_moment_μB": 1, "moment_on_the_guest_μB": 0.2, "highest_filled_orbital": {"eV": 1.12, "percent_on_the_guest": 30}, "lowest_empty_orbital": {"eV": 1.81, "percent_on_the_guest": 31}}, "-2": {"nearest_atoms_Å": {"As": [2.36, 2.36, 2.8], "Al": [3.09]}, "guest_off_its_site_Å": 1.06, "largest_move_of_a_host_atom_Å": 0.43, "the_cell's_moment_μB": 0, "highest_filled_orbital": {"eV": 1.31, "percent_on_the_guest": 38}, "lowest_empty_orbital": {"eV": 2.28, "percent_on_the_guest": 9}}}}, "HSE06": {"moments_and_shares": "Hirshfeld's and Voronoi's, in our DFT code", "nearest_atoms_of_the_replaced_atom_Å": {"As": [2.47, 2.47, 2.47, 2.47]}, "by_charge": {"+2": {"nearest_atoms_Å": {"As": [2.38, 2.38, 2.38, 2.38]}, "guest_off_its_site_Å": 0.02, "largest_move_of_a_host_atom_Å": 0.11, "the_cell's_moment_μB": 0, "highest_filled_orbital": {"eV": -0.59, "percent_on_the_guest": 0}, "lowest_empty_orbital": {"eV": 1.53, "percent_on_the_guest": 13}}, "+1": {"no_atom_moved_in_this_functional": true, "nearest_atoms_Å": {"As": [2.45, 2.46, 2.47, 2.47]}, "guest_off_its_site_Å": 0.01, "largest_move_of_a_host_atom_Å": 0.05, "the_cell's_moment_μB": 1, "moment_on_the_guest_μB": 0.1, "highest_filled_orbital": {"eV": 0.93, "percent_on_the_guest": 13}, "lowest_empty_orbital": {"eV": 1.57, "percent_on_the_guest": 12}}, "0": {"no_atom_moved_in_this_functional": true, "nearest_atoms_Å": {"As": [2.52, 2.52, 2.52, 2.55]}, "guest_off_its_site_Å": 0.02, "largest_move_of_a_host_atom_Å": 0.09, "the_cell's_moment_μB": 0, "highest_filled_orbital": {"eV": 1.04, "percent_on_the_guest": 12}, "lowest_empty_orbital": {"eV": 2.24, "percent_on_the_guest": 17}}, "-1": {"nearest_atoms_Å": {"As": [2.36, 2.37, 2.6], "Al": [3.12]}, "guest_off_its_site_Å": 1.2, "largest_move_of_a_host_atom_Å": 0.24, "the_cell's_moment_μB": 1, "moment_on_the_guest_μB": 0.29, "highest_filled_orbital": {"eV": 1.17, "percent_on_the_guest": 23}, "lowest_empty_orbital": {"eV": 2.13, "percent_on_the_guest": 21}}, "-2": {"nearest_atoms_Å": {"As": [2.35, 2.35, 2.81], "Al": [3.08]}, "guest_off_its_site_Å": 1.07, "largest_move_of_a_host_atom_Å": 0.42, "the_cell's_moment_μB": 0, "highest_filled_orbital": {"eV": 1.29, "percent_on_the_guest": 30}, "lowest_empty_orbital": {"eV": 2.6, "percent_on_the_guest": 5}}}}, "DD-RSH-CAM": {"moments_and_shares": "Hirshfeld's and Voronoi's, in our DFT code", "nearest_atoms_of_the_replaced_atom_Å": {"As": [2.47, 2.47, 2.47, 2.47]}, "by_charge": {"+2": {"nearest_atoms_Å": {"As": [2.37, 2.37, 2.37, 2.38]}, "guest_off_its_site_Å": 0.02, "largest_move_of_a_host_atom_Å": 0.11, "the_cell's_moment_μB": 0, "highest_filled_orbital": {"eV": -0.58, "percent_on_the_guest": 0}, "lowest_empty_orbital": {"eV": 1.63, "percent_on_the_guest": 12}}, "+1": {"no_atom_moved_in_this_functional": true, "nearest_atoms_Å": {"As": [2.45, 2.46, 2.46, 2.47]}, "guest_off_its_site_Å": 0.01, "largest_move_of_a_host_atom_Å": 0.05, "the_cell's_moment_μB": 1, "moment_on_the_guest_μB": 0.1, "highest_filled_orbital": {"eV": 0.89, "percent_on_the_guest": 12}, "lowest_empty_orbital": {"eV": 1.67, "percent_on_the_guest": 12}}, "0": {"no_atom_moved_in_this_functional": true, "nearest_atoms_Å": {"As": [2.51, 2.52, 2.52, 2.55]}, "guest_off_its_site_Å": 0.02, "largest_move_of_a_host_atom_Å": 0.09, "the_cell's_moment_μB": 0, "highest_filled_orbital": {"eV": 1.01, "percent_on_the_guest": 12}, "lowest_empty_orbital": {"eV": 2.35, "percent_on_the_guest": 16}}, "-1": {"nearest_atoms_Å": {"As": [2.36, 2.36, 2.6], "Al": [3.12]}, "guest_off_its_site_Å": 1.21, "largest_move_of_a_host_atom_Å": 0.26, "the_cell's_moment_μB": 1, "moment_on_the_guest_μB": 0.29, "highest_filled_orbital": {"eV": 1.16, "percent_on_the_guest": 23}, "lowest_empty_orbital": {"eV": 2.24, "percent_on_the_guest": 20}}, "-2": {"nearest_atoms_Å": {"As": [2.35, 2.35, 2.8], "Al": [3.09]}, "guest_off_its_site_Å": 1.06, "largest_move_of_a_host_atom_Å": 0.41, "the_cell's_moment_μB": 0, "highest_filled_orbital": {"eV": 1.27, "percent_on_the_guest": 29}, "lowest_empty_orbital": {"eV": 2.7, "percent_on_the_guest": 5}}}}}, "structure": {"host": {"relaxed_in": "r²SCAN", "relaxed_by": "our DFT code", "cell": {"a": 5.781}, "sites": [["In", "1a", 0, 0, 0], ["Al", "3c", 0, 0.5, 0.5], ["As", "4e", 0.2605, 0.2605, 0.2605]], "starting_structure": "an ordered model of a disordered alloy, made by putting other elements into a structure from the Materials Project or the Crystallography Open Database and relaxing it with the learned potential PET-OMat"}, "defect_in_r²SCAN": {"supercell_vectors_Å": [[-5.781, -5.781, 5.781], [-5.781, 5.781, 5.781], [-5.781, 0.0, -11.561]], "the_16_nearest_atoms_from_the_guest_by_charge_Å": {"+2": [["As", -1.43, -1.34, 1.35], ["As", -1.43, 1.35, -1.35], ["As", 1.44, 1.35, 1.35], ["As", 1.44, -1.34, -1.35], ["Al", -2.87, -2.88, -0.09], ["Al", 2.88, -2.88, 0.08], ["Al", -2.89, 2.89, 0.06], ["Al", -2.87, 0.08, 2.9], ["Al", 2.89, 2.89, -0.07], ["Al", -2.88, -0.07, -2.9], ["Al", 2.89, -0.07, 2.89], ["In", -0.07, -2.89, -2.9], ["In", 0.08, -2.89, 2.9], ["Al", 2.88, 0.08, -2.91], ["In", -0.04, 2.9, 2.92], ["In", 0.06, 2.9, -2.92]], "+1": [["As", -1.49, -1.38, 1.37], ["As", 1.5, -1.38, -1.38], ["As", -1.5, 1.38, -1.38], ["As", 1.51, 1.38, 1.38], ["Al", -2.89, -2.89, -0.05], ["In", 0.06, -2.89, 2.89], ["In", -0.02, 2.89, 2.89], ["In", 0.03, 2.88, -2.9], ["Al", -2.89, 0.04, 2.89], ["In", -0.04, -2.88, -2.9], ["Al", 2.9, -2.89, 0.04], ["Al", -2.9, 2.89, 0.03], ["Al", 2.91, 2.89, -0.04], ["Al", 2.9, 0.04, -2.9], ["Al", -2.9, -0.03, -2.9], ["Al", 2.91, -0.03, 2.89]], "0": [["As", 1.54, -1.41, -1.4], ["As", -1.55, -1.43, 1.37], ["As", -1.56, 1.38, -1.41], ["As", 1.6, 1.41, 1.4], ["In", 0.01, 2.87, 2.86], ["In", 0.01, 2.86, -2.88], ["In", 0.03, -2.88, 2.87], ["Al", -2.9, 0.0, 2.88], ["In", -0.01, -2.88, -2.9], ["Al", -2.9, 2.89, 0.0], ["Al", 2.92, 0.0, -2.89], ["Al", 2.92, -2.9, 0.0], ["Al", 2.94, 0.0, 2.89], ["Al", -2.92, -0.01, -2.91], ["Al", -2.91, -2.92, -0.02], ["Al", 2.93, 2.9, -0.02]], "-1": [["As", -0.82, -0.82, 2.06], ["As", -0.88, 2.07, -0.74], ["As", 2.39, -0.78, -0.68], ["Al", -2.13, 0.57, -2.21], ["In", 0.83, -2.24, -2.17], ["Al", -2.16, -2.33, 0.66], ["As", 2.27, 1.86, 1.89], ["As", -3.53, -0.81, -0.71], ["As", -0.72, -0.8, -3.72], ["As", -0.71, -3.79, -0.72], ["In", 0.83, 3.45, -2.18], ["Al", -2.12, 0.65, 3.58], ["Al", -2.16, 3.56, 0.74], ["In", 0.87, -2.25, 3.49], ["Al", 3.73, 0.59, -2.2], ["Al", 3.77, -2.3, 0.64]], "-2": [["As", -1.11, 1.93, -0.77], ["As", -0.91, -1.01, 1.93], ["As", 2.53, -1.02, -0.62], ["Al", -2.16, 0.31, -2.19], ["In", 0.78, -2.31, -2.03], ["As", 2.27, 1.6, 1.79], ["Al", -2.25, -2.61, 0.67], ["As", -3.58, -1.06, -0.72], ["In", 0.73, 3.21, -2.15], ["As", -0.76, -1.02, -3.74], ["Al", -2.17, 0.41, 3.5], ["As", -0.75, -4.01, -0.73], ["Al", -2.27, 3.4, 0.76], ["In", 0.84, -2.41, 3.34], ["Al", 3.75, 0.32, -2.2], ["As", -3.62, 1.83, 2.11]]}}}, "notes": {"on all the methods": ["Charges from +2 to −2 were calculated, in a supercell of 48 atoms whose images lie 10.0 Å apart. There, at one mean-value k-point, away from Γ, VASP relaxed 66 defect structures with PBEsol, and then, with r²SCAN, the best at each charge that the defect held. A relaxation stops, often at its first step in the second functional, once it is predicted to gain under 4 meV more in the first or 8 meV in the second (16 after its first step), and that gain is counted. One that runs out of steps may have up to 50 meV left. The size correction (after Kumagai and Oba) uses a static permittivity of 11.2. Of the structures in PBEsol, 44 began from random distortions, at charges of +2, +1, 0, −1 and −2. Where PBEsol left other forms near the best there, the lowest few were relaxed in r²SCAN too. Last, five in PBEsol began from the best structure of a nearby charge. That stage found no clearly lower state that is counted. Since the first supercell's size can decide between close structures, two more of them, at a charge of −2, were relaxed in r²SCAN in a larger one too. No clearly lower state came of that.", "That near the conduction-band bottom, and at so high a charge, (−1/−2) may not lie in the gap at all, given the error of the correction for the cell's size.", "Only the nearest neighbours are listed, so longer bonds may be left out.", "Every value leaves out spin–orbit coupling, which in r²SCAN narrows the host's gap by 0.10 eV (5%).", "The host was relaxed with its symmetry kept. On a coarser k-mesh that both codes took, VASP's gap with the supercell's PAW files differs from our DFT code's in HSE06 by +0.001 eV (+0.0%), and in DD-RSH-CAM by +0.015 eV (+0.7%).", "DD-RSH-CAM's share of exact exchange comes from the electronic permittivity in r²SCAN, and wasn't made self-consistent. Fitted to the screening in the random-phase approximation on r²SCAN's bands, its inverse range is 1.19 Å⁻¹.", "The search can still miss a lower structure. In 91 settled defects of a random sample, twelve further random starting structures at each charge that they held lowered the least energy at some Fermi level by over 0.1 eV in 11, in r²SCAN's first supercell. The median of those falls was 0.4 eV (17% of the gap), and the largest 1.9 eV. Counting unstable charges too, 27 of 424 states fell by over 0.1 eV. This record's values include no such further random structures.", "To scale any error here, 0.1 eV is 4.6% of this crystal's gap in HSE06. The tests and other runs of ours that the methods' notes cite mostly used earlier builds of the programs."], "on r²SCAN": ["Aligned by the mean electrostatic potential, HSE06's valence-band top lies 0.21 eV below r²SCAN's, and its conduction-band bottom 0.07 eV above r²SCAN's, whose gap is 1.87 eV with the supercell's settings. Unless it is said below, a deep level stays put while those edges move, so its depth changes by that edge's shift.", "With r²SCAN, VASP also relaxed the states that are stable or nearly so in a larger supercell, of 96 atoms whose images lie 14.2 Å apart, and corrected them likewise. That changed their energies by +0.02 eV at +2, −0.02 eV at +1, −0.04 eV at 0, −0.09 eV at −1 and −0.08 eV at −2. The results include those changes, while the structures and the relaxation that follows a capture are the first cell's. Any other charge takes the change of the nearest one that was repeated. Counting from the valence-band top, the first cell alone gave (+2/+1) at 0.78 eV; (+1/0) at 1.13 eV; (0/−1) at 1.78 eV; (−1/−2) at 2.14 eV.", "At a charge of +2, it has 4 As at 2.38 Å, where Al had 4 As at 2.47 Å. At a charge of +1, with one unpaired electron and 81% of the atoms' spin on one P and four As, it has 4 As at 2.46 Å, where Al had 4 As at 2.47 Å. At a charge of 0, it has 4 As at 2.51 to 2.55 Å, where Al had 4 As at 2.47 Å. At a charge of −1, with one unpaired electron and 65% of the atoms' spin on one P and one As, it has 3 As at 2.36 to 2.61 Å, where Al had 4 As at 2.47 Å (of which 1 As is now 3.49 Å away), and lies 1.2 Å off the site. At a charge of −2, it has 3 As at 2.36 to 2.80 Å, where Al had 4 As at 2.47 Å (of which 1 As is now 3.31 Å away), and lies 1.1 Å off the site.", "These energies put the crystal 11 meV per atom above its competing phases of other formulas, which is within the functional's error, so it is taken as level with them, which narrows the chemical potentials' range or fixes them.", "The atoms then move, by 2.0 amu^½ Å in mass-weighted distance, and give 0.15 eV to phonons, so the emission peaks at 0.97 eV. Of that relaxation, 0.04 eV is the correction for the cell's size, mostly for the ions' polarisation beyond it. The motion and its forces are only those within the cell. By the forces that set off that motion, the phonons' mean energy is 31 meV, and so the Huang–Rhys factor is 4.8. That makes the band 0.16 eV wide at half its height in the cold, and 0.22 eV at 300 K. The two states' parabolas cross 1.6 eV up, which is the classical barrier to capture without light. Any error in HSE06's gap passes into these energies. Stiff modes rule the phonons' mean energy, so the Huang–Rhys factor is a lower bound. In our tests of an earlier version of this method in GaN, emission peaks were 0.15 to 0.9 eV too low, or 4 to 26% of its gap.", "The level (−1/−2) lies inside r²SCAN's own conduction band, and would leave the gap if it moved with that edge to HSE06's.", "The chemical potentials rest on energies at 0 K in r²SCAN, by our DFT code, of the elements, the host and any competing phases, each relaxed within its symmetry and searched for lower magnetic states in small cells. Those phases were picked from lists of known and predicted crystals by earlier calculations and learned potentials' estimates, so one may have been missed. Unmeasured cells that seem to be only the host with a little of the guest weren't counted."], "on HSE06": ["Our DFT code then relaxed the perfect cell and six of the defect's structures in HSE06, on the same lattice. The perfect cell's atoms moved by up to 0.01 Å, which gained 0.00 eV, and the defect's structures were given the same moves beforehand. The valence-band top and the gap of 2.15 eV are HSE06's by our DFT code for the crystal's own cell, whose atoms were relaxed likewise, but on a k-mesh and with its symmetry kept. That hardly changed the gap.", "At each structure's end our DFT code searched for a lower electronic state, with the net spin free. The atoms were held in that search, so it can miss a state that is lower only once they have moved. For the states that count it found none more than 0.03 eV lower.", "With r²SCAN, VASP also relaxed the states that are stable or nearly so in a larger supercell, of 96 atoms whose images lie 14.2 Å apart, and corrected them likewise. That changed their energies by +0.02 eV at +2, −0.02 eV at +1, −0.04 eV at 0, −0.09 eV at −1 and −0.08 eV at −2. HSE06 wasn't run in that cell, and its energies at those charges are given the same changes. Any other charge takes the change of the nearest one that was repeated.", "As the Fermi level rises through the gap, the defect's charge goes from +2 to +1, then 0, then −1, then −2. (+2/+1) lies 0.83 eV above the valence-band top and 1.32 eV below the conduction-band bottom. (+1/0) lies 1.16 eV above the valence-band top and 0.99 eV below the conduction-band bottom. (0/−1) lies 1.69 eV above the valence-band top and 0.46 eV below the conduction-band bottom. (−1/−2) lies 2.10 eV above the valence-band top and 0.05 eV below the conduction-band bottom.", "At a charge of +2, it has 4 As at 2.38 Å, where Al had 4 As at 2.47 Å. At a charge of +1, with one unpaired electron and 65% of the atoms' spin on four As and one P, it has 4 As at 2.46 Å, where Al had 4 As at 2.47 Å. At a charge of 0, it has 4 As at 2.52 to 2.55 Å, where Al had 4 As at 2.47 Å. At a charge of −1, with one unpaired electron and 50% of the atoms' spin on one P and one As, it has 3 As at 2.36 to 2.60 Å, where Al had 4 As at 2.47 Å (of which 1 As is now 3.45 Å away), and lies 1.2 Å off the site. At a charge of −2, it has 3 As at 2.35 to 2.81 Å, where Al had 4 As at 2.47 Å (of which 1 As is now 3.31 Å away), and lies 1.1 Å off the site.", "The defect's own relaxation in HSE06 gained 0.01 eV at +2, 0.00 eV at +1, 0.00 eV at 0, 0.01 eV at −1 and 0.02 eV at −2.", "At a charge of 0 the defect can capture a hole from the valence-band top, which frees 1.16 eV. The atoms then move, by 2.0 amu^½ Å in mass-weighted distance, and give 0.18 eV to phonons, so the emission peaks at 0.98 eV. Of that relaxation, 0.04 eV is the correction for the cell's size, mostly for the ions' polarisation beyond it. The motion and its forces are only those within the cell. By the forces that set off that motion, the phonons' mean energy is 30 meV, and so the Huang–Rhys factor is 5.9. That makes the band 0.17 eV wide at half its height in the cold, and 0.24 eV at 300 K. The two states' parabolas cross 1.4 eV up, which is the classical barrier to capture without light. Any error in HSE06's gap passes into these energies. Stiff modes rule the phonons' mean energy, so the Huang–Rhys factor is a lower bound. This hybrid's light, as it's calculated here, wasn't checked against measurement."], "on DD-RSH-CAM": ["Our DFT code then relaxed the perfect cell and six of the defect's structures in DD-RSH-CAM, on the same lattice. The perfect cell's atoms hardly moved. The valence-band top and the gap of 2.26 eV are DD-RSH-CAM's by our DFT code for the crystal's own cell, whose atoms were relaxed likewise, but on a k-mesh and with its symmetry kept. That hardly changed the gap. DD-RSH-CAM's share of exact exchange falls from 100% at short range to 11% at long range, which is the inverse of the crystal's electronic permittivity, and is half way between at 0.4 Å.", "At each structure's end our DFT code searched for a lower electronic state, with the net spin free. The atoms were held in that search, so it can miss a state that is lower only once they have moved. For the states that count it found none more than 0.03 eV lower.", "With r²SCAN, VASP also relaxed the states that are stable or nearly so in a larger supercell, of 96 atoms whose images lie 14.2 Å apart, and corrected them likewise. That changed their energies by +0.02 eV at +2, −0.02 eV at +1, −0.04 eV at 0, −0.09 eV at −1 and −0.08 eV at −2. DD-RSH-CAM wasn't run in that cell, and its energies at those charges are given the same changes. Any other charge takes the change of the nearest one that was repeated.", "As the Fermi level rises through the gap, the defect's charge goes from +2 to +1, then 0, then −1, then −2. (+2/+1) lies 0.87 eV above the valence-band top and 1.39 eV below the conduction-band bottom. (+1/0) lies 1.20 eV above the valence-band top and 1.06 eV below the conduction-band bottom. (0/−1) lies 1.79 eV above the valence-band top and 0.47 eV below the conduction-band bottom. (−1/−2) lies 2.15 eV above the valence-band top and 0.11 eV below the conduction-band bottom.", "That puts (+2/+1) 1.42 eV, (+1/0) 1.04 eV, (0/−1) 0.42 eV and (−1/−2) 0.01 eV below HSE06's conduction-band bottom.", "At a charge of +2, it has 4 As at 2.38 Å, where Al had 4 As at 2.47 Å. At a charge of +1, with one unpaired electron and 64% of the atoms' spin on four As and one P, it has 4 As at 2.46 Å, where Al had 4 As at 2.47 Å. At a charge of 0, it has 4 As at 2.51 to 2.55 Å, where Al had 4 As at 2.47 Å. At a charge of −1, with one unpaired electron and 49% of the atoms' spin on one P and one As, it has 3 As at 2.36 to 2.60 Å, where Al had 4 As at 2.47 Å (of which 1 As is now 3.44 Å away), and lies 1.2 Å off the site. At a charge of −2, it has 3 As at 2.35 to 2.80 Å, where Al had 4 As at 2.47 Å (of which 1 As is now 3.29 Å away), and lies 1.1 Å off the site.", "The defect's own relaxation in DD-RSH-CAM gained 0.00 eV at +2, 0.00 eV at +1, 0.00 eV at 0, 0.01 eV at −1 and 0.01 eV at −2.", "At a charge of 0 the defect can capture a hole from the valence-band top, which frees 1.20 eV. The atoms then move, by 2.0 amu^½ Å in mass-weighted distance, and give 0.18 eV to phonons, so the emission peaks at 1.02 eV. Of that relaxation, 0.04 eV is the correction for the cell's size, mostly for the ions' polarisation beyond it. The motion and its forces are only those within the cell. By the forces that set off that motion, the phonons' mean energy is 29 meV, and so the Huang–Rhys factor is 6.3. That makes the band 0.17 eV wide at half its height in the cold, and 0.24 eV at 300 K. The two states' parabolas cross 1.4 eV up, which is the classical barrier to capture without light. Any error in DD-RSH-CAM's gap passes into these energies. Stiff modes rule the phonons' mean energy, so the Huang–Rhys factor is a lower bound. This hybrid's light, as it's calculated here, wasn't checked against measurement."]}, "run_times": ["HSE06 single point, with a search for lower states, in our DFT code, 2 runs (48 atoms): 124 to 129 s each on 8 vCPUs (AMD EPYC).", "HSE06 relaxation, with a search for lower states, in our DFT code, 7 runs (48 atoms): 80 to 674 s each on 8 vCPUs (AMD EPYC, Intel Xeon).", "HSE06 band edges of the host in our DFT code, 2 runs (8 atoms): 7 to 12 s each on 16 vCPUs (AMD EPYC).", "HSE06 relaxation of the host's own cell in our DFT code (8 atoms): 13 s on 8 vCPUs (AMD EPYC).", "DD-RSH-CAM single point, with a search for lower states, in our DFT code, 2 runs (48 atoms): 121 to 261 s each on 8 vCPUs (AMD EPYC, Intel Xeon).", "DD-RSH-CAM relaxation, with a search for lower states, in our DFT code, 7 runs (48 atoms): 56 to 1,322 s each on 8 vCPUs (AMD EPYC, Intel Xeon).", "DD-RSH-CAM band edges of the host in our DFT code, 2 runs (8 atoms): 8 to 15 s each on 16 vCPUs (AMD EPYC).", "DD-RSH-CAM relaxation of the host's own cell in our DFT code (8 atoms): 19 s on 8 vCPUs (AMD EPYC).", "HSE06 single point of a reference in our DFT code, 2 runs (1 to 4 atoms): 9 to 11 s each on 8 vCPUs (AMD EPYC).", "r²SCAN single point, with a search for lower states, in our DFT code, 6 runs (48 atoms): 34 to 155 s each on 8 vCPUs (AMD EPYC, Intel Xeon).", "r²SCAN single point of a reference in our DFT code, 2 runs (1 to 4 atoms): 2 to 3 s each on 8 vCPUs (AMD EPYC).", "G₀W₀ of the host in our DFT code (8 atoms): 47 s on 16 vCPUs (Intel Xeon).", "G₀W₀ of a doped supercell in our DFT code, 3 runs (48 atoms): 60 to 75 s each on 16 vCPUs (AMD EPYC)."]}